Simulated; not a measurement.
{"formula": "Rb3Li2HgF9", "space_group": "P-3m1", "property": "band gap", "method": {"name": "HSE06, without phonons or spin–orbit coupling", "program": "dft", "known_error": "We have no test on such magnets, and in our tests on 44 magnetic insulators of 3d metals HSE06 missed the measured gap by 0.7 eV on average."}, "notes": ["Whether the gap is direct is judged in the zone of the magnetic cell, which is twice as large as the crystal's primitive cell and folds its bands.", "HSE06 with spin–orbit coupling isn't set up here for magnets.", "Spin–orbit coupling, which is left out, may change this gap.", "The remaining notes are on the crystal's structure and ground state.", "r²SCAN can choose the wrong magnetic order, or give one to a crystal that really has none."], "values": {"band_gap_eV": 1.48, "gap_type": "indirect", "least_direct_gap_eV": 1.57, "band_gap_with_spin_orbit_eV": null, "sizes_of_the_largest_moments_within_atomic_spheres_μB": {"Hg": 0.58, "F": 0.24}}, "structure": {"cell": {"a": 5.929, "c": 7.496}, "sites": [["Rb", "1a", 0, 0, 0], ["Rb", "2d", "1/3", "2/3", 0.3086], ["Li", "2d", "1/3", "2/3", 0.9024], ["Hg", "1b", 0, 0, 0.5], ["F", "3e", 0.5, 0, 0], ["F", "6i", 0.1653, 0.8347, 0.661]], "relaxed_in": "r²SCAN", "starting_structure": "a calculated one from the Alexandria database"}, "ground_state": {"method": "r²SCAN", "program": "dft", "energy_above_hull_meV_per_atom": 23, "band_gap_eV": 0.36, "band_gap_with_spin_orbit_eV": 0.38, "magnetic_order": "antiferromagnetic"}, "run_times": {"this_property": ["HSE06 single point with band energies (30 atoms, 18 k-points, bands at 8 k-points, spin-polarised): 1.9 min on 16 vCPUs (Intel Xeon)."]}}